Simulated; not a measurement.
{"formula": "TlMnCr2O8", "space_group": "C2/m", "property": "Bader charges", "method": {"name": "r²SCAN+U (U = 1.7 eV on Mn and 1 eV on Cr), with Bader's analysis of the density", "program": "our DFT code", "known_error": "In our tests on over 100 crystals, our DFT code's and VASP's mean charges of an element differed by 0.01 e in the median, and by about 0.3 e at most, in perchlorates, where our DFT code's match a calculation with all the electrons."}, "notes": ["Sites are numbered by element in the order of the structure's list, and are given only where an element's atoms differ by 0.05 e or more.", "A Bader charge is not an oxidation state: in a salt it's usually smaller, and in an alloy it also counts how the atoms share the space.", "Our own script averages the atoms' charges, and gives any maximum of the density on a bond between two like atoms of a non-metal or metalloid to those atoms.", "The values leave out spin–orbit coupling.", "The remaining notes are on the crystal's structure and ground state.", "In our tests on oxides, the gap in r²SCAN with a U missed measured ones by 0.5 eV on average, and was about as often too wide as too narrow.", "r²SCAN+U can choose the wrong magnetic order, or give one to a crystal that really has none."], "structure": {"cell": {"a": 8.92, "b": 5.428, "c": 7.77, "beta": 93.17}, "sites": [["Tl", "2a", 0, 0, 0], ["Mn", "2c", 0, 0, 0.5], ["Cr", "4i", 0.3771, 0, 0.6987], ["O", "4i", 0.2381, 0, 0.558], ["O", "4i", 0.3212, 0, 0.891], ["O", "8j", 0.0178, 0.2453, 0.3251]], "relaxed_in": "r²SCAN+U (U = 1.7 eV on Mn and 1 eV on Cr)", "starting_structure": "a calculated one from the Alexandria database"}, "values": {"mean_charges_e": {"Tl": 0.92, "Mn": 1.95, "Cr": 2.2, "O": -0.91}, "charges_of_unlike_sites_e": {"O1": -0.85, "O2": -0.81, "O3": -0.99}, "mean_basin_volumes_Å3": {"Tl": 29.2, "Mn": 7.7, "Cr": 7.3, "O": 16.2}}, "ground_state": {"method": "r²SCAN+U", "program": "our DFT code", "energy_above_hull_meV_per_atom": 23, "magnetic_order": "antiferromagnetic"}, "notes_on_the_results": {"notes": ["The basins leave out 4% of the cell, where the density is under 0.001 electrons per bohr³."]}, "run_times": {"this_property": ["Our DFT code, r²SCAN+U single point with Bader charges (24 atoms, 120 k-points, spin-polarised): 44 s on 16 vCPUs (Intel Xeon)."]}}